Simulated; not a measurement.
{"formula": "CaVTeO6", "space_group": "P-31c", "property": "refractive index and optical absorption", "method": {"name": "r²SCAN by independent particles, moved to HSE06's gap, without excitons, local fields, phonons or spin–orbit coupling", "program": "dft", "known_error": "We have no test on magnets, and in our tests on 54 other crystals with direct gaps over 1.2 eV, it missed the refractive index measured below the gap by 3% on average."}, "notes": ["The onsets share the error of HSE06's gap. In our tests on seven magnetic oxides of Ti or V, HSE06's gap was 0.9 to 2.2 eV wider than the measured one.", "The remaining notes are on the crystal's structure and ground state.", "r²SCAN can choose the wrong magnetic order, or give one to a crystal that really has none."], "caution": "Some of these results are doubtful; see the notes after them.", "structure": {"cell": {"a": 5.126, "c": 10.03}, "sites": [["Ca", "2b", 0, 0, 0], ["V", "2c", "1/3", "2/3", 0.25], ["Te", "2d", "2/3", "1/3", 0.25], ["O", "12i", 0.0008, 0.3758, 0.6437]], "relaxed_in": "r²SCAN", "starting_structure": "a calculated one from the Alexandria database"}, "values": {"refractive_index_at_long_wavelengths": 1.95, "electronic_permittivity": 3.81, "refractive_index_at_589_nm": 2.01, "refractive_index_at_589_nm_by_polarisation": {"across c": 2.07, "along c": 1.88}, "birefringence_at_long_wavelengths": 0.165, "birefringence_at_589_nm": 0.196, "abbe_number": 20, "onset_of_direct_absorption_at_1_per_μm_eV": 3.01, "onset_above_band_gap_eV": 0.12, "onset_of_direct_absorption_at_10_per_μm_eV": 3.73, "direct_absorption_at_589_nm_per_μm": 0, "efficiency_of_an_ideal_solar_cell_0.5_μm_thick_by_direct_absorption_percent": 3.8}, "ground_state": {"method": "r²SCAN", "program": "dft", "energy_above_hull_meV_per_atom": 38, "magnetic_order": "antiferromagnetic"}, "notes_on_the_results": {"notes": ["Every transition is moved up by 2.11 eV, which makes the least direct gap 2.99 eV, as in HSE06. The band gap in HSE06 is 2.89 eV, and without phonons nothing is absorbed between the two.", "The transition across r²SCAN's least direct gap is forbidden or nearly so: its Kane energy 2|p|²/m is under 0.01 eV. No transition at that point up to 3.0 eV higher has a mean Kane energy of 1 eV.", "Some polarisation reaches 1 per μm at 3.00 eV, but from 4.16 to 4.55 eV none does, and only at 5.02 eV do they all. By axis, it is first reached at 3.01 eV across c and 3.78 eV along c. In between, the strongest absorption falls back to 0.00 per μm, at 4.33 eV.", "Up to 10 eV, the mean ε₂, smoothed, has 6 peaks, of which the lowest in energy and the most prominent are 0.53 at 3.1 eV, 1.0 at 3.8 eV, 2.9 at 6.2 eV and 5.3 at 8.6 eV.", "Sunlight (AM1.5G) offers 2.5 mA/cm² above the band gap of 2.89 eV, of which a film 500 nm thick on a mirror, with no reflection at its front, absorbs 1.6 by direct transitions. With only the radiative loss of a perfect absorber with that gap, a film's efficiency would be 3.8%. That is as uncertain as the absorption near the edge.", "The shift exceeds the gap that it corrects, so the strength of the absorption near the edge is uncertain. Where that absorption is strong, the index is uncertain too, even at long wavelengths. In a magnet one shift for all transitions is crude, and those within an ion's own shell, which colour many such crystals, are missing. Its magnetic order, with its orbitals, has less symmetry than the given structure, and so adds to any difference between polarisations. Domains, or warmth, would average that part out. If p, d or f levels of Te form a band edge, spin–orbit coupling mixes them, which can brighten a weak or forbidden transition, though not one that parity forbids, and can shrink the spread between polarisations.", "The order of its spins splits polarisations that the given structure makes alike, so the spread of the onsets is unsure, and the birefringence may owe something to that order.", "A weaker band lies below the main absorption, and the onset at 1 per μm may be either's.", "The remaining notes are on the crystal's structure and ground state.", "In its magnetic order, a distortion strains the crystal by up to 1.7% and shifts atoms by up to 0.05 Å, which is averaged out in the structure that is given.", "Without a U, the gap in r²SCAN of a compound with moments on an open d shell can be several times too narrow."]}, "run_times": {"this_property": ["HSE06 single point with band energies (36 atoms, 16 k-points, bands at 5 k-points, spin-polarised): 1.9 min on 16 vCPUs (AMD EPYC).", "r²SCAN single point with independent-particle optics, 2 runs (36 atoms, 128 k-points, spin-polarised): 70 s (1 k-point for the optics, 86 empty bands) and 58 min (141 empty bands) on 16 vCPUs (AMD EPYC).", "Together these used 16 vCPU-hours."]}}